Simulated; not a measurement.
{"formula": "KAg2SbS4", "space_group": "I-42m", "property": "relaxed structure and ground state", "method": {"name": "rVV10", "program": "VASP 6.6.1", "in_general": "The crystal is relaxed with density functional theory in VASP, a plane-wave PAW code, using rVV10, a nonlocal van der Waals functional, with spin. DFT starts from a learned potential's guess (PET-MAD or PET-OMat) where that lies near the starting structure, and from the starting structure too where the guess goes far. A few collinear magnetic orders are tried wherever a moment survives, and the relaxation keeps the starting symmetry unless such an order lowers it. All this is at 0 K, for perfectly ordered crystals, without zero-point energy, spin–orbit coupling or a Hubbard U. VASP gives the energies, forces and stresses, and our own optimiser moves the atoms and the cell, with the stress corrected for the finite cutoff."}, "values": {"volume_Å3_per_atom": 25.73, "density_g_per_cm3": 4.07, "formation_energy_eV_per_atom": -0.406, "band_gap_eV": 0.0, "magnetic_order": "none"}, "structure": {"cell": {"a": 6.936, "c": 8.557}, "sites": [["K", "2a", 0, 0, 0], ["Ag", "4d", 0, 0.5, 0.25], ["Sb", "2b", 0, 0, 0.5], ["S", "8i", 0.2014, 0.2014, 0.3417]], "relaxed_in": "rVV10", "starting_structure": "a measured one from the Crystallography Open Database", "before_relaxation": {"space_group": "I-42m", "cell": {"a": 6.886, "c": 8.438}, "sites": [["K", "2a", 0, 0, 0], ["Ag", "4d", 0, 0.5, 0.25], ["Sb", "2b", 0, 0, 0.5], ["S", "8i", 0.199, 0.199, 0.342]]}}, "measured": ["Measured at an unlisted temperature: a = 6.886 Å and c = 8.438 Å (Schimek et al., Journal of Solid State Chemistry, 1996; COD 1509659). The relaxed volume is 2.9% larger. In the measured cell, the relaxed fractional coordinates put every atom within 0.03 Å of its measured place."], "notes_on_the_results": {"notes": ["Relaxed KAg₂SbS₄: space group I-42m, 8 atoms in the primitive cell, 25.73 Å³ per atom, 4.07 g/cm³", "Neighbours: K has 8 S (4 at 3.23 and 4 at 3.53 Å) [KS₈ triangular dodecahedron]. Ag has 4 S at 2.62 Å [AgS₄, with angles of 95 and 145°]. Sb has 4 S at 2.40 Å [SbS₄ tetrahedron]. S has 1 Sb at 2.40 Å, 2 Ag at 2.62 Å and 2 K at 3.23 and 3.53 Å.", "Formation energy: −0.406 eV per atom, from bcc K (space group Im-3m), fcc Ag (space group Fm-3m), rhombohedral Sb (space group R-3m) and orthorhombic S₈ (space group Fddd).", "Magnetism: no moments. No lower state came from starting with parallel spins.", "Band gap (rVV10): none, or under 0.05 eV, as the valence and conduction bands touch or nearly do. They are at most 0.04 eV apart, and the search goes no further. The density of states at the Fermi level, averaged over about 0.1 eV, is under 0.02 per eV per atom."]}, "run_times": {"this_calculation": ["VASP, rVV10 single point, 5 runs (8 atoms): from 30 s (3×3×3 k-mesh, spin-polarised, light settings) to 2.1 min (6×6×6 k-mesh) on 16 vCPUs, summing to 5.6 min.", "The learned potential PET-OMat, finite-difference Hessian to precondition DFT's relaxation (8 atoms): 9 s on 4 vCPUs (AMD EPYC).", "VASP, rVV10 relaxation (8 atoms, 75 k-points, 3 steps): 2.2 min on 16 vCPUs (AMD EPYC).", "VASP, rVV10 single point with band energies (8 atoms, 6×6×6 k-mesh, bands at 252 k-points): 4.7 min on 16 vCPUs (AMD EPYC).", "Together these used 3.3 vCPU-hours."]}}